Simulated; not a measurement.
{"formula": "Cu2O", "space_group": "Pn-3m", "property": "a dopant's or impurity's charge states, levels and formation energy", "of": {"defect": "C on O's site"}, "series": ["Guests on O's site in Cu2O (Pn-3m)", "C on O's site in different crystals"], "results": {"r²SCAN": {"method": {"name": "r²SCAN supercell at one k-point, searched from several starting structures in PBEsol, corrected for its size, and set against HSE06's band edges, with the energies of the states that are stable or nearly so from a larger supercell of 120 atoms", "program": "VASP 6.6.1 for the supercells and the alignment of the band edges, and our DFT code for the host's permittivities, gap in HSE06 and competing phases, with our own scripts for the search, the relaxations and the size correction", "known_error": "As it's run here, against 16 measured levels of s and p elements on a site (12 in Si or Ge), this method was 0.09 eV off on average, or 7% of the gap (34% at worst), where guessing mid-gap is 31% off. That passed our mark. It gave no value for 2 more. The tests of the method as it's run here weren't blind: the calculation, and our rules for which values count, were refined after results on those cases had been seen, though nothing was fitted to them. Formation energies were checked only for 8 interstitial 3d metals in Si, and were 0.43 eV (16%) from measured ones on average, and mostly too low.", "formation_energies": "They are VASP's, all lowered by 0.06 eV, which is our DFT code's difference from it on single points at a charge of 0, each with its own elements. That is because VASP's PAW files here are lighter. At a charge of +1 the shifted energy still lies about 0.16 eV below our DFT code's."}, "values": {"host_band_gap_in_HSE06_eV": 2.03, "stable_charges": [2, 1, 0, -1, -2], "transition_levels": [{"charges": "+2/+1", "above_valence_band_eV": 0.38, "below_conduction_band_eV": 1.66}, {"charges": "+1/0", "above_valence_band_eV": 0.53, "below_conduction_band_eV": 1.51}, {"charges": "0/-1", "above_valence_band_eV": 1.27, "below_conduction_band_eV": 0.77}, {"charges": "-1/-2", "above_valence_band_eV": 1.94, "below_conduction_band_eV": 0.09}], "formation_energy_with_fermi_level_at_valence_band_top_eV": {"+2": 3.88, "+1": 4.26, "0": 4.79, "-1": 6.05, "-2": 7.99}, "formation_energy_with_fermi_level_in_mid_gap_eV": 4.79, "growth_for_these_energies": {"chemical_potentials_from_elements_at_0_K_eV": {"C": 0.0, "O": 0.0}}, "unpaired_electrons": {"+2": 0, "+1": 1, "0": null, "-1": 1, "-2": 0}, "capture_of_a_carrier": {"charge_before": -1, "captures": "hole", "zero_phonon_line_eV": 1.27, "relaxation_energy_eV": 0.08, "mean_phonon_energy_meV": null, "huang_rhys_factor": null, "classical_barrier_to_nonradiative_capture_eV": null, "emission_peak_if_radiative_eV": 1.19, "emission_width_at_300_K_eV": 0.15}}, "bader_charges": {"method": "Bader's partition of r²SCAN's density in our DFT code, on VASP's structures and spins, in units of e. They are usually much smaller than formal charges.", "by_the_cell's_charge": {"+2": {"guest": 0.24, "atom_that_it_replaces": -1.15, "nearest_neighbours": [{"element": "O", "count": 1, "mean_charge": -1.12, "in_the_perfect_crystal": -1.15}]}, "+1": {"guest": 0.17, "atom_that_it_replaces": -1.15, "nearest_neighbours": [{"element": "O", "count": 1, "mean_charge": -1.13, "in_the_perfect_crystal": -1.15}]}, "0": {"guest": -0.86, "atom_that_it_replaces": -1.15, "nearest_neighbours": [{"element": "Cu", "count": 4, "mean_charge": 0.46, "in_the_perfect_crystal": 0.57}]}, "−1": {"guest": -0.95, "atom_that_it_replaces": -1.15, "nearest_neighbours": [{"element": "Cu", "count": 4, "mean_charge": 0.4, "in_the_perfect_crystal": 0.57}]}, "−2": {"guest": -1.0, "atom_that_it_replaces": -1.15, "nearest_neighbours": [{"element": "Cu", "count": 4, "mean_charge": 0.34, "in_the_perfect_crystal": 0.57}]}}}, "second_code": {"method": "Our DFT code repeated the stable states in r²SCAN as single points on VASP's structures and spins, with its own PAW files and its own energies of the elements. It then searched each for a lower electronic state, with the spin free and the atoms held. The structures, the band edges, any change in a larger supercell and any hydrogen-like estimate are taken from the first calculation, so those aren't checked.", "levels_above_valence_band": {"(+2/+1)": {"VASP_eV": 0.38, "dft_eV": 0.41, "difference_as_percent_of_the_gap": 1.7}, "(+1/0)": {"VASP_eV": 0.53, "dft_eV": 0.37, "difference_as_percent_of_the_gap": -7.7}, "(0/−1)": {"VASP_eV": 1.27, "dft_eV": 1.25, "difference_as_percent_of_the_gap": -0.5}, "(−1/−2)": {"VASP_eV": 1.94, "dft_eV": 1.89, "difference_as_percent_of_the_gap": -2.4}}, "formation_energy_from_the_elements_in_mid_gap": {"VASP_eV": 4.84, "dft_eV": 4.79, "difference_as_percent": -1.1}, "search_by_charge": {"+2": "It found no state more than 0.05 eV lower.", "+1": "It found no state more than 0.05 eV lower.", "0": "It found no state more than 0.05 eV lower.", "−1": "It found no state more than 0.05 eV lower.", "−2": "It found no state more than 0.05 eV lower."}}, "g0w0": {"method": "Our DFT code ran G₀W₀ from r²SCAN, without spin–orbit coupling, on the host's own cell, with a k-mesh of 4×4×4, and on the defect's closed shells, with the supercell's 54 sites and one k-point. A closed shell's quasiparticle gives the level with the atoms held, and our own code corrects that for the cell's size, taking its charge as a point. VASP's energy of the relaxation that follows is added where an electron leaves, and subtracted where one arrives. A level that takes several electrons at once is the mean of its steps. These levels weren't converged in the cell's size or checked against measurements, and a d or f level can depend strongly on the functional from which G₀W₀ starts.", "host's_gap_eV": 1.7, "levels": {"(+2/+1)": {"r²SCAN's_level_as_percent_of_HSE06's_gap": 18, "doubt": "Our DFT code warned of this quasiparticle, or it mixes several of r²SCAN's orbitals.", "G₀W₀'s_level_above_its_valence_band_eV": -0.18, "as_percent_of_its_gap": -10, "steps": [{"from_charge": 2, "to_charge": 1, "G₀W₀'s_level_with_the_atoms_held_eV": -0.19, "r²SCAN's_relaxation_energy_eV": 0.1, "change_in_a_larger_supercell_eV": 0.11}]}, "(+1/0)": {"r²SCAN's_level_as_percent_of_HSE06's_gap": 26, "doubt": "Our DFT code warned of this quasiparticle, or it mixes several of r²SCAN's orbitals.", "G₀W₀'s_level_above_its_valence_band_eV": 0.04, "as_percent_of_its_gap": 3, "steps": [{"from_charge": 0, "to_charge": 1, "G₀W₀'s_level_with_the_atoms_held_eV": 0.08, "doubt": "Relaxed from its copy nearest the initial structure, the final state lies 0.05 eV higher in this supercell, so the relaxation energy is unsure by at least that difference.", "change_in_a_larger_supercell_eV": 0.24}]}, "(0/−1)": {"r²SCAN's_level_as_percent_of_HSE06's_gap": 62, "G₀W₀'s_level_above_its_valence_band_eV": 0.84, "as_percent_of_its_gap": 50, "steps": [{"from_charge": 0, "to_charge": -1, "G₀W₀'s_level_with_the_atoms_held_eV": 0.94, "r²SCAN's_relaxation_energy_eV": 0.07, "change_in_a_larger_supercell_eV": -0.02}]}, "(−1/−2)": {"r²SCAN's_level_as_percent_of_HSE06's_gap": 95, "G₀W₀'s_level_above_its_valence_band_eV": 1.6, "as_percent_of_its_gap": 94, "steps": [{"from_charge": -2, "to_charge": -1, "G₀W₀'s_level_with_the_atoms_held_eV": 1.44, "r²SCAN's_relaxation_energy_eV": 0.22, "change_in_a_larger_supercell_eV": -0.06}]}}}}, "HSE06": {"method": {"name": "HSE06 supercell at one k-point, with the atoms relaxed from where r²SCAN left them after a search in PBEsol, and corrected for its size, with r²SCAN's changes of energy in a larger supercell of 120 atoms", "program": "Our DFT code, after the semilocal runs in VASP 6.6.1, with our own scripts for the search, the relaxations and the size correction", "known_error": "As it's run here, against 18 measured levels of s and p elements on a site (13 in Si or Ge), this method was 0.08 eV off on average, or 9% of the gap (36% at worst), and mostly too high, where guessing mid-gap is 32% off. That passed our mark. The tests of the method as it's run here weren't blind: the calculation, and our rules for which values count, were refined after results on those cases had been seen, though nothing was fitted to them."}, "values": {"host_band_gap_eV": 2.03, "stable_charges": [1, 0, -1, -2], "transition_levels": [{"charges": "+1/0", "above_valence_band_eV": 0.03, "below_conduction_band_eV": 2.01}, {"charges": "0/-1", "above_valence_band_eV": 0.87, "below_conduction_band_eV": 1.16}, {"charges": "-1/-2", "above_valence_band_eV": 1.71, "below_conduction_band_eV": 0.32}], "capture_of_a_carrier": {"charge_before": 0, "captures": "electron", "zero_phonon_line_eV": 1.16, "relaxation_energy_eV": 0.11, "mean_phonon_energy_meV": 34, "huang_rhys_factor": null, "classical_barrier_to_nonradiative_capture_eV": 2.61, "emission_peak_if_radiative_eV": 1.06, "emission_width_at_300_K_eV": 0.19}}}, "DD-RSH-CAM": {"method": {"name": "DD-RSH-CAM supercell at one k-point, with the atoms relaxed from where r²SCAN left them after a search in PBEsol, and also from where the other hybrid did, and corrected for its size, with r²SCAN's changes of energy in a larger supercell of 120 atoms", "program": "Our DFT code, after the semilocal runs in VASP 6.6.1, with our own scripts for the search, the relaxations and the size correction", "known_error": "As it's run here, against 16 measured levels of s and p elements on a site (13 in Si or Ge), this method was 0.10 eV off on average, or 10% of the gap (42% at worst), and mostly too high, where guessing mid-gap is 31% off. That passed our mark. It gave no value for 2 more. The tests of the method as it's run here weren't blind: the calculation, and our rules for which values count, were refined after results on those cases had been seen, though nothing was fitted to them."}, "values": {"host_band_gap_eV": 2.34, "stable_charges": null, "transition_levels": [{"charges": "+1/0", "above_valence_band_eV": null, "below_conduction_band_eV": null}, {"charges": "0/-1", "above_valence_band_eV": null, "below_conduction_band_eV": null}]}}}, "formation_energy_from_the_elements_in_mid_gap": {"about": "The guest comes from its element at 0 K, and any atom that it replaces returns to its own, so no compound limits their chemical potentials. The Fermi level is in the middle of HSE06's gap, and each method has its own lowest charge there. The elements have r²SCAN's structures and magnetic orders in each method, but for weak moments and moves worth under 0.05 eV, and any change that r²SCAN found in a larger supercell is added in each. Unless it's noted otherwise, the r²SCAN and rev-vdW-DF2 values are VASP's, shifted by our DFT code's difference from it on single points in r²SCAN. The HSE06 value comes from the same code and supercells as its levels, with no dispersion forces. The rev-vdW-DF2 value comes from single points in VASP on r²SCAN's structures and spins, at each charge within 0.5 eV of the lowest in r²SCAN. HSE06's and rev-vdW-DF2's formation energies haven't been checked against measurements. The charge in mid-gap is 0 in r²SCAN, −1 in HSE06, 0 in rev-vdW-DF2.", "r²SCAN": {"program": "VASP, shifted towards our DFT code", "charge": 0, "energy_eV": 4.79}, "HSE06": {"program": "our DFT code", "charge": -1, "energy_eV": 5.34, "by_charge_with_fermi_level_at_valence_band_top_eV": {"+1": 5.46, "0": 5.49, "−1": 6.36, "−2": 8.07}}, "rev-vdW-DF2": {"program": "VASP, shifted towards our DFT code", "charge": 0, "energy_eV": 4.71}, "agreement": {"on_the_sign": "they agree", "spread_eV": 0.63, "spread_as_percent_of_the_mean_size": 13}}, "explaining_quantities": {"about": "These are for the first supercell, and the charges that came out stable, except those whose energy is only an estimate. Each functional relaxes from the last one's structure, and stops once it's predicted to gain under 8 meV more (16 in r²SCAN, after its first step), so distances may be a few hundredths of an Å off its own minimum, or still the last one's. One k-point can split bonds that should be equal, by as much as 6% for a soft centre in a narrow gap, and so a splitting of that size doesn't show a real distortion. A guest's move off its site may be false too. Orbitals are Kohn–Sham ones at the supercell's one k-point, which misses the band edges, and count from that functional's own valence-band top with no correction for the cell's charge, so they aren't transition levels. The nearest atoms needn't all be bonded.", "host_band_edges_on_r²SCAN's_structure_with_the_mean_potentials_aligned": {"r²SCAN": {"valence_band_top_eV": 0.0, "conduction_band_bottom_eV": 0.79}, "HSE06": {"valence_band_top_eV": -0.82, "conduction_band_bottom_eV": 1.21}}, "host_static_permittivity_in_r²SCAN_principal_values": [9.2, 9.2, 9.2], "r²SCAN": {"moments_and_shares": "within VASP's atomic spheres", "nearest_atoms_of_the_replaced_atom_Å": {"Cu": [1.84, 1.84, 1.84, 1.84]}, "by_charge": {"+2": {"nearest_atoms_Å": {"O": [1.28], "Cu": [1.9, 1.92, 1.92]}, "guest_off_its_site_Å": 0.66, "largest_move_of_a_host_atom_Å": 2.41, "the_cell's_moment_μB": 0, "highest_filled_orbital": {"eV": -0.33, "percent_on_the_guest": 0}, "lowest_empty_orbital": {"eV": 0.0, "percent_on_the_guest": 6}}, "+1": {"nearest_atoms_Å": {"O": [1.3], "Cu": [1.91, 1.91, 1.94]}, "guest_off_its_site_Å": 0.6, "largest_move_of_a_host_atom_Å": 2.44, "the_cell's_moment_μB": 1, "moment_on_the_guest_μB": 0.06, "highest_filled_orbital": {"eV": -0.09, "percent_on_the_guest": 4}, "lowest_empty_orbital": {"eV": 0.15, "percent_on_the_guest": 4}}, "0": {"is_settled": false, "nearest_atoms_Å": {"Cu": [1.8, 1.81, 1.85, 1.85]}, "guest_off_its_site_Å": 0.26, "largest_move_of_a_host_atom_Å": 0.37, "the_cell's_moment_μB": 0, "highest_filled_orbital": {"eV": -0.08, "percent_on_the_guest": 4}, "lowest_empty_orbital": {"eV": 0.29, "percent_on_the_guest": 13}}, "-1": {"nearest_atoms_Å": {"Cu": [1.81, 1.82, 1.84, 1.85]}, "guest_off_its_site_Å": 0.33, "largest_move_of_a_host_atom_Å": 0.34, "the_cell's_moment_μB": 1, "moment_on_the_guest_μB": 0.14, "highest_filled_orbital": {"eV": 0.27, "percent_on_the_guest": 10}, "lowest_empty_orbital": {"eV": 0.67, "percent_on_the_guest": 10}}, "-2": {"nearest_atoms_Å": {"Cu": [1.82, 1.82, 1.82, 1.82]}, "guest_off_its_site_Å": 0.02, "largest_move_of_a_host_atom_Å": 0.09, "the_cell's_moment_μB": 0, "highest_filled_orbital": {"eV": 0.5, "percent_on_the_guest": 7}, "lowest_empty_orbital": {"eV": 1.39, "percent_on_the_guest": 1}}}}, "HSE06": {"moments_and_shares": "Hirshfeld's and Voronoi's, in our DFT code", "nearest_atoms_of_the_replaced_atom_Å": {"Cu": [1.84, 1.84, 1.84, 1.84]}, "by_charge": {"+1": {"nearest_atoms_Å": {"O": [1.24], "Cu": [1.89, 1.94, 1.96]}, "guest_off_its_site_Å": 0.37, "largest_move_of_a_host_atom_Å": 2.73, "the_cell's_moment_μB": 1, "moment_on_the_guest_μB": 0.18, "highest_filled_orbital": {"eV": -0.07, "percent_on_the_guest": 12}, "lowest_empty_orbital": {"eV": 1.03, "percent_on_the_guest": 13}}, "0": {"nearest_atoms_Å": {"Cu": [1.81, 1.81, 1.86, 1.86]}, "guest_off_its_site_Å": 0.27, "largest_move_of_a_host_atom_Å": 0.36, "the_cell's_moment_μB": 0, "highest_filled_orbital": {"eV": -0.03, "percent_on_the_guest": 9}, "lowest_empty_orbital": {"eV": 1.04, "percent_on_the_guest": 25}}, "-1": {"nearest_atoms_Å": {"Cu": [1.82, 1.83, 1.85, 1.86]}, "guest_off_its_site_Å": 0.33, "largest_move_of_a_host_atom_Å": 0.32, "the_cell's_moment_μB": 1, "moment_on_the_guest_μB": 0.27, "highest_filled_orbital": {"eV": 0.38, "percent_on_the_guest": 19}, "lowest_empty_orbital": {"eV": 1.61, "percent_on_the_guest": 20}}, "-2": {"nearest_atoms_Å": {"Cu": [1.83, 1.83, 1.83, 1.83]}, "guest_off_its_site_Å": 0.02, "largest_move_of_a_host_atom_Å": 0.09, "the_cell's_moment_μB": 0, "highest_filled_orbital": {"eV": 0.77, "percent_on_the_guest": 15}, "lowest_empty_orbital": {"eV": 2.66, "percent_on_the_guest": 1}}}}, "DD-RSH-CAM": {"moments_and_shares": "Hirshfeld's and Voronoi's, in our DFT code", "nearest_atoms_of_the_replaced_atom_Å": {"Cu": [1.84, 1.84, 1.84, 1.84]}, "by_charge": {"+1": {"is_settled": false, "nearest_atoms_Å": {"O": [1.25], "Cu": [1.91, 1.94, 2.01]}, "guest_off_its_site_Å": 0.32, "largest_move_of_a_host_atom_Å": 2.71, "the_cell's_moment_μB": 1, "moment_on_the_guest_μB": 0.2, "highest_filled_orbital": {"eV": 0.81, "percent_on_the_guest": 1}, "lowest_empty_orbital": {"eV": 2.24, "percent_on_the_guest": 16}}, "0": {"is_settled": false, "nearest_atoms_Å": {"Cu": [1.82, 1.86, 1.86, 1.86]}, "guest_off_its_site_Å": 0.33, "largest_move_of_a_host_atom_Å": 0.34, "the_cell's_moment_μB": 2, "moment_on_the_guest_μB": 0.35, "highest_filled_orbital": {"eV": 1.03, "percent_on_the_guest": 10}, "lowest_empty_orbital": {"eV": 2.28, "percent_on_the_guest": 17}}, "-1": {"is_settled": false, "nearest_atoms_Å": {"Cu": [1.85, 1.86, 1.88, 1.92, 2.27]}, "guest_off_its_site_Å": 0.62, "largest_move_of_a_host_atom_Å": 0.65, "the_cell's_moment_μB": 1, "moment_on_the_guest_μB": 0.07, "highest_filled_orbital": {"eV": 0.92, "percent_on_the_guest": 19}, "lowest_empty_orbital": {"eV": 3.11, "percent_on_the_guest": 4}}}}}, "structure": {"host": {"relaxed_in": "r²SCAN", "relaxed_by": "our DFT code", "origin_choice": 2, "cell": {"a": 4.247}, "sites": [["Cu", "4b", 0, 0, 0], ["O", "2a", 0.25, 0.25, 0.25]], "starting_structure": "a measured one from the Crystallography Open Database"}, "defect_in_r²SCAN": {"supercell_vectors_Å": [[0.0, -4.247, -8.493], [-8.493, 0.0, 4.247], [-4.247, 8.493, 0.0]], "the_16_nearest_atoms_from_the_guest_by_charge_Å": {"+2": [["O", -1.21, 0.28, 0.31], ["Cu", 0.14, -1.42, -1.24], ["Cu", 1.28, 1.05, -0.96], ["Cu", 1.26, -1.0, 1.05], ["Cu", 0.05, 1.44, 1.44], ["Cu", -0.44, 1.11, -2.94], ["Cu", -2.94, 1.03, -0.77], ["Cu", -2.93, -0.82, 1.06], ["O", -1.63, 2.05, -1.87], ["O", -1.64, -1.99, 2.03], ["Cu", -0.43, 3.15, -0.93], ["Cu", -0.49, -3.1, 1.07], ["Cu", -0.43, -1.07, 3.12], ["O", -1.4, -2.15, -2.14], ["O", -1.46, 2.28, 2.34], ["Cu", 1.84, -1.06, -3.09]], "+1": [["O", -1.24, 0.23, 0.31], ["Cu", 1.27, 1.13, -0.86], ["Cu", -0.02, -1.57, -1.09], ["Cu", 1.22, -1.13, 1.0], ["Cu", 0.04, 1.43, 1.43], ["Cu", -0.55, 1.1, -2.88], ["Cu", -3.02, 1.01, -0.7], ["O", -1.75, 2.05, -1.83], ["Cu", -2.98, -0.86, 1.08], ["Cu", -0.54, 3.14, -0.88], ["Cu", -0.49, -1.09, 3.15], ["O", -1.71, -2.02, 2.08], ["Cu", -0.58, -3.16, 1.12], ["O", -1.51, -2.19, -2.12], ["O", -1.47, 2.24, 2.37], ["Cu", 1.71, -1.1, -3.01]], "0, not settled": [["Cu", 1.02, -1.16, 0.94], ["Cu", -1.03, 1.18, 0.9], ["Cu", -0.73, -0.93, -1.43], ["Cu", 0.78, 0.98, -1.37], ["Cu", -1.06, -1.03, 2.94], ["Cu", 3.06, 1.06, 0.82], ["Cu", 1.07, 1.12, 2.98], ["Cu", -3.12, -1.0, 0.81], ["Cu", -1.04, -3.12, 0.76], ["Cu", 1.04, 3.18, 0.78], ["O", -2.11, -2.11, 1.87], ["Cu", 3.15, -1.04, -1.32], ["O", 2.12, 2.19, 1.91], ["Cu", -3.21, 1.11, -1.32], ["Cu", -1.07, 3.2, -1.37], ["Cu", 1.09, -3.19, -1.37]], "-1": [["Cu", 1.18, -1.01, 0.93], ["Cu", -1.02, 1.22, 0.87], ["Cu", -0.89, -0.85, -1.36], ["Cu", 0.85, 1.02, -1.29], ["Cu", -0.98, -0.86, 2.85], ["Cu", -0.99, -2.92, 0.75], ["Cu", -3.08, -0.85, 0.8], ["Cu", 1.16, 1.27, 2.94], ["O", -2.1, -1.97, 1.88], ["Cu", 3.22, 1.22, 0.8], ["Cu", 1.1, 3.27, 0.77], ["Cu", 1.14, -3.07, -1.37], ["Cu", 3.21, -0.93, -1.32], ["Cu", -3.18, 1.25, -1.34], ["O", 2.34, -2.04, 1.97], ["Cu", -1.03, 3.27, -1.37]], "-2": [["Cu", 1.06, 1.04, -1.05], ["Cu", 1.07, -1.06, 1.03], ["Cu", -1.05, -1.04, -1.06], ["Cu", -1.05, 1.06, 1.05], ["Cu", -1.04, -1.03, 3.09], ["Cu", -1.03, -3.12, 1.03], ["Cu", -1.06, 3.11, -1.06], ["Cu", 1.07, 3.12, 1.04], ["Cu", 1.06, 1.06, 3.12], ["Cu", -3.14, -1.04, 1.05], ["Cu", -1.03, 1.03, -3.16], ["Cu", 3.14, -1.06, -1.07], ["Cu", -3.14, 1.07, -1.07], ["Cu", 1.06, -3.16, -1.08], ["Cu", 1.06, -1.06, -3.17], ["Cu", 3.19, 1.05, 1.04]]}}}, "notes": {"on all the methods": ["Charges from +2 to −2 were calculated, in a supercell of 54 atoms whose images lie 9.5 Å apart. There, at one mean-value k-point, away from Γ, VASP relaxed 63 defect structures with PBEsol, and then, with r²SCAN, the best at each charge that the defect held. A relaxation stops, often at its first step in the second functional, once it is predicted to gain under 4 meV more in the first or 8 meV in the second (16 after its first step), and that gain is counted. One that runs out of steps may have up to 50 meV left. The size correction (after Kumagai and Oba) uses a static permittivity of 9.2. Of the structures in PBEsol, 36 began from random distortions, at charges of +2, +1, 0, −1 and −2. Where PBEsol left other forms near the best there, the lowest few were relaxed in r²SCAN too. Last, six in PBEsol began from the best structure of a nearby charge. That stage found no clearly lower state that is counted. Since the first supercell's size can decide between close structures, two more of them, at charges of 0 and −1, were relaxed in r²SCAN in a larger one too. No clearly lower state came of that.", "Only the nearest neighbours are listed, so longer bonds may be left out.", "Every value leaves out spin–orbit coupling, which in r²SCAN narrows the host's gap by 0.09 eV (11%).", "The host was relaxed with its symmetry kept. On a coarser k-mesh that both codes took, VASP's gap with the supercell's PAW files differs from our DFT code's in HSE06 by +0.007 eV (+0.4%), and in DD-RSH-CAM by +0.018 eV (+0.8%).", "DD-RSH-CAM's share of exact exchange comes from the electronic permittivity in r²SCAN, and wasn't made self-consistent. Fitted to the screening in the random-phase approximation on r²SCAN's bands, its inverse range is 1.37 Å⁻¹.", "The search can still miss a lower structure. In 91 settled defects of a random sample, twelve further random starting structures at each charge that they held lowered the least energy at some Fermi level by over 0.1 eV in 11, in r²SCAN's first supercell. The median of those falls was 0.4 eV (17% of the gap), and the largest 1.9 eV. Counting unstable charges too, 27 of 424 states fell by over 0.1 eV. This record's values include no such further random structures.", "To scale any error here, 0.1 eV is 4.9% of this crystal's gap in HSE06. The tests and other runs of ours that the methods' notes cite mostly used earlier builds of the programs."], "on r²SCAN": ["Aligned by the mean electrostatic potential, HSE06's valence-band top lies 0.82 eV below r²SCAN's, and its conduction-band bottom 0.42 eV above r²SCAN's, whose gap is 0.79 eV with the supercell's settings. Unless it is said below, a deep level stays put while those edges move, so its depth changes by that edge's shift.", "With r²SCAN, VASP also relaxed the states that are stable or nearly so in a larger supercell, of 120 atoms whose images lie 12.7 Å apart, and corrected them likewise. That changed their energies by −0.26 eV at +2, −0.15 eV at +1, +0.09 eV at 0, +0.07 eV at −1 and 0.00 eV at −2. The results include those changes, while the structures and the relaxation that follows a capture are the first cell's. Any other charge takes the change of the nearest one that was repeated. Counting from the valence-band top, the first cell alone gave (+2/+1) at 0.27 eV; (+1/0) at 0.29 eV; (0/−1) at 1.29 eV; (−1/−2) at 2.00 eV. A still larger cell might move (+2/+1) and (+1/0) by up to as much again, either way.", "At a charge of −2, it has 4 Cu at 1.82 Å, where O had 4 Cu at 1.84 Å. At a charge of −1, with one unpaired electron and 57% of the atoms' spin on one C and four Cu, it has 4 Cu at 1.81 to 1.85 Å, where O had 4 Cu at 1.84 Å, and lies 0.3 Å off the site. At a charge of 0, it has 4 Cu at 1.80 to 1.85 Å, where O had 4 Cu at 1.84 Å, and lies 0.3 Å off the site. At a charge of +1, with one unpaired electron, it has 1 O at 1.30 Å and 4 Cu at 1.91 to 2.02 Å, where O had 4 Cu at 1.84 Å, and lies 0.6 Å off the site, and one O atom has moved 2.4 Å towards the defect's site. At a charge of +2, it has 1 O at 1.28 Å and 3 Cu at 1.90 to 1.92 Å, where O had 4 Cu at 1.84 Å (of which 1 Cu is now 2.04 Å away), and lies 0.7 Å off the site, and one O atom has moved 2.4 Å towards the defect's site.", "At a charge of −1 the defect can capture a hole from the valence-band top, which frees 1.27 eV. The atoms then move, by 3.7 amu^½ Å in mass-weighted distance, and give 0.08 eV to phonons, so the emission peaks at 1.19 eV. Of that relaxation, 0.02 eV is the correction for the cell's size, mostly for the ions' polarisation beyond it. The motion and its forces are only those within the cell. They relax too little within the cell for the phonons' energy to be told from noise, but by a classical estimate the band is 0.15 eV wide at half its height at 300 K. As it came, that energy is 24 meV, for a Huang–Rhys factor of 3.3, which is only for information. The two states' parabolas cross 4.4 eV up, which is the classical barrier to capture without light. Any error in HSE06's gap passes into these energies. With so little relaxation the barrier can't be told from noise either. In our tests of an earlier version of this method in GaN, emission peaks were 0.15 to 0.9 eV too low, or 4 to 26% of its gap.", "The spin isn't settled, since in the first supercell, with two unpaired electrons the charge of 0 lies only about 0.10 eV higher than with none. That near the conduction-band bottom, and at so high a charge, (−1/−2) may not lie in the gap at all, given the error of the correction for the cell's size.", "These further numbers aren't settled. At a charge of −1 the search for a trapped hole found one that is bound by 1.38 eV, but only 14% of it lies on its leading atom. The distortion that traps the hole costs 0.15 eV, so that its light would peak at 0.49 eV.", "The level (+2/+1) lies inside r²SCAN's own valence band, and would leave the gap if it moved with that edge to HSE06's. The level (+1/0) lies inside r²SCAN's own valence band, and would leave the gap if it moved with that edge to HSE06's. The level (−1/−2) lies inside r²SCAN's own conduction band, and would leave the gap if it moved with that edge to HSE06's. The charge +1 is stable by only 0.08 eV, which is within this method's error, so it may not be stable at all.", "The formation energies count from the elements at 0 K, and not from a real growth, since a compound that limits that is held out so that predictions can be checked on it. So they don't tell how readily the defect forms, and may be below zero.", "Between the charges +2 and +1 this C's Bader charge changes by only 0.07 e, so the carriers that make that difference probably lie mostly on the host's atoms.", "Between the charges 0 and −1 this C's Bader charge changes by only 0.09 e, so the carriers that make that difference probably lie mostly on the host's atoms.", "Between the charges −1 and −2 this C's Bader charge changes by only 0.05 e, so the carriers that make that difference probably lie mostly on the host's atoms."], "on HSE06": ["Our DFT code then relaxed the perfect cell and six of the defect's structures in HSE06, on the same lattice. The perfect cell's atoms moved by up to 0.01 Å, which gained 0.01 eV, and the defect's structures were given the same moves beforehand. The valence-band top is the perfect cell's highest level, moved by HSE06's step from its k-point to the true top, and the gap of 2.0 eV is HSE06's by our DFT code.", "At each structure's end our DFT code searched for a lower electronic state, with the net spin free. The atoms were held in that search, so it can miss a state that is lower only once they have moved. For the states that count it found none more than 0.03 eV lower.", "With r²SCAN, VASP also relaxed the states that are stable or nearly so in a larger supercell, of 120 atoms whose images lie 12.7 Å apart, and corrected them likewise. That changed their energies by −0.26 eV at +2, −0.15 eV at +1, +0.09 eV at 0, +0.07 eV at −1 and 0.00 eV at −2. HSE06 wasn't run in that cell, and its energies at those charges are given the same changes. A still larger cell might move a level by up to as much again, either way. Any other charge takes the change of the nearest one that was repeated.", "As the Fermi level rises through the gap, the defect's charge goes from +1 to 0, then −1, then −2. (+1/0) lies 0.03 eV above the valence-band top and 2.01 eV below the conduction-band bottom. (0/−1) lies 0.87 eV above the valence-band top and 1.16 eV below the conduction-band bottom. (−1/−2) lies 1.71 eV above the valence-band top and 0.32 eV below the conduction-band bottom.", "Counting from the valence-band top, the study from r²SCAN's energies, in the same gap, has (+2/+1) at 0.37 eV; (+1/0) at 0.53 eV; (0/−1) at 1.27 eV; (−1/−2) at 1.94 eV.", "At a charge of −2, it has 4 Cu at 1.83 Å, where O had 4 Cu at 1.84 Å. At a charge of −1, with one unpaired electron and 49% of the atoms' spin on one C and two Cu, it has 4 Cu at 1.82 to 1.86 Å, where O had 4 Cu at 1.84 Å, and lies 0.3 Å off the site. At a charge of 0, it has 4 Cu at 1.81 to 1.86 Å, where O had 4 Cu at 1.84 Å, and lies 0.3 Å off the site. At a charge of +1, with one unpaired electron and 55% of the atoms' spin on one C, one O and three Cu, it has 1 O at 1.24 Å and 3 Cu at 1.89 to 1.96 Å, where O had 4 Cu at 1.84 Å (of which 1 Cu is now 2.11 Å away), and lies 0.4 Å off the site, and one O atom has moved 2.7 Å towards the defect's site.", "The defect's own relaxation in HSE06 gained 0.23 eV at +2, 0.26 eV at +1, 0.01 eV at 0, 0.02 eV at −1 and 0.01 eV at −2.", "At a charge of 0 the defect can capture an electron from the conduction-band bottom, which frees 1.16 eV. The atoms then move, by 3.6 amu^½ Å in mass-weighted distance, and give 0.11 eV to phonons, so the emission peaks at 1.06 eV. Of that relaxation, 0.02 eV is the correction for the cell's size, mostly for the ions' polarisation beyond it. The motion and its forces are only those within the cell. By the forces that set off that motion, the phonons' mean energy is 34 meV. That makes the band 0.14 eV wide at half its height in the cold, and 0.19 eV at 300 K. The two states' parabolas cross 2.6 eV up, which is the classical barrier to capture without light. Any error in HSE06's gap passes into these energies. Stiff modes rule the phonons' mean energy, and far softer ones the atoms' motion, so that Huang–Rhys factor can't be trusted. This hybrid's light, as it's calculated here, wasn't checked against measurement.", "The level (+1/0) lies so near the valence-band top that the charge +1 may not be stable."], "on DD-RSH-CAM": ["Our DFT code then relaxed the perfect cell and eight of the defect's structures in DD-RSH-CAM, on the same lattice. The perfect cell's atoms moved by up to 0.01 Å, which gained 0.01 eV, and the defect's structures were given the same moves beforehand. The valence-band top is the perfect cell's highest level, moved by DD-RSH-CAM's step from its k-point to the true top, and the gap of 2.3 eV is DD-RSH-CAM's by our DFT code. DD-RSH-CAM's share of exact exchange falls from 100% at short range to 12% at long range, which is the inverse of the crystal's electronic permittivity, and is half way between at 0.3 Å. In our tests DD-RSH-CAM gives Cu₂O its measured gap, but makes those of CuCl, CuBr and CuI 0.5 to 0.8 eV too wide.", "At a charge of 0 the relaxation missed a lower structure, that of the next charge, so its levels aren't settled.", "At each structure's end our DFT code searched for a lower electronic state, with the net spin held, since that search didn't finish in the perfect cell. The atoms were held in that search, so it can miss a state that is lower only once they have moved. For the states that count it found none more than 0.03 eV lower.", "At a charge of +1 the defect was also relaxed from the structure and spin that it has in HSE06, which gave no clearly lower state that it holds tightly. At a charge of −1 the defect was also relaxed from the structure and spin that it has in HSE06, which gave no clearly lower state that it holds tightly.", "With r²SCAN, VASP also relaxed the states that are stable or nearly so in a larger supercell, of 120 atoms whose images lie 12.7 Å apart, and corrected them likewise. That changed their energies by −0.26 eV at +2, −0.15 eV at +1, +0.09 eV at 0, +0.07 eV at −1 and 0.00 eV at −2. DD-RSH-CAM wasn't run in that cell, and its energies at those charges are given the same changes. A still larger cell might move a level by up to as much again, either way. Any other charge takes the change of the nearest one that was repeated.", "As the Fermi level rises through the gap, the defect's charge seems to go from +1 to 0, then −1. (+1/0) isn't settled, and came out 0.67 eV above the valence-band top and 1.67 eV below the conduction-band bottom. (0/−1) isn't settled, and came out 1.62 eV above the valence-band top and 0.73 eV below the conduction-band bottom.", "Counting from the valence-band top, the study from r²SCAN's energies, in HSE06's gap of 2.0 eV, has (+2/+1) at 0.37 eV; (+1/0) at 0.53 eV; (0/−1) at 1.27 eV; (−1/−2) at 1.94 eV. That puts (+2/+1) 1.66 eV, (+1/0) 1.51 eV, (0/−1) 0.77 eV and (−1/−2) 0.09 eV below HSE06's conduction-band bottom.", "At a charge of −1, with one unpaired electron, it has 4 Cu at 1.85 to 1.92 Å, where O had 4 Cu at 1.84 Å, and lies 0.6 Å off the site. At a charge of 0, with two unpaired electrons, it has 4 Cu at 1.82 to 1.86 Å, where O had 4 Cu at 1.84 Å, and lies 0.3 Å off the site. At a charge of +1, with one unpaired electron, it has 1 O at 1.25 Å and 3 Cu at 1.91 to 2.01 Å, where O had 4 Cu at 1.84 Å (of which 1 Cu is now 2.07 Å away), and lies 0.3 Å off the site, and one O atom has moved 2.7 Å towards the defect's site.", "The defect's own relaxation in DD-RSH-CAM gained 0.59 eV at +2, 0.54 eV at +1, 0.11 eV at 0, 0.30 eV at −1 and 0.03 eV at −2.", "The following capture's numbers are only for information, and aren't settled, since its level isn't. At a charge of −1 the defect can capture a hole from the valence-band top, which frees 1.62 eV. Its luminescence isn't settled, since with the atoms held the charge of 0 came out below its relaxed state, so these numbers are only for information. The relaxation is −0.16 eV within the cell, and −0.14 eV with the correction for its size, which would put the emission's peak at 1.76 eV."]}, "run_times": ["HSE06 single point, with a search for lower states, in our DFT code, 2 runs (54 atoms): 524 to 630 s each on 8 vCPUs (Intel Xeon).", "HSE06 relaxation, with a search for lower states, in our DFT code, 8 runs (54 atoms): 206 to 1,534 s each on 8 vCPUs (AMD EPYC, Intel Xeon).", "HSE06 band edges of the host in our DFT code (6 atoms): 7 s on 16 vCPUs (AMD EPYC).", "DD-RSH-CAM single point, with a search for lower states, in our DFT code, 2 runs (54 atoms): 1,494 to 2,464 s each on 8 vCPUs (AMD EPYC, Intel Xeon).", "DD-RSH-CAM relaxation, with a search for lower states, in our DFT code, 10 runs (54 atoms): 387 to 10,974 s each on 8 vCPUs (AMD EPYC, Intel Xeon).", "DD-RSH-CAM band edges of the host in our DFT code (6 atoms): 8 s on 16 vCPUs (AMD EPYC).", "HSE06 single point of a reference in our DFT code, 2 runs (2 to 4 atoms): 10 to 24 s each on 8 vCPUs (AMD EPYC).", "r²SCAN single point, with a search for lower states, in our DFT code, 6 runs (54 atoms): 33 to 499 s each on 8 vCPUs (AMD EPYC, Intel Xeon).", "r²SCAN single point of a reference in our DFT code, 2 runs (2 to 4 atoms): 4 to 9 s each on 8 vCPUs (AMD EPYC).", "G₀W₀ of the host in our DFT code (6 atoms): 28 s on 16 vCPUs (Intel Xeon).", "G₀W₀ of a doped supercell in our DFT code, 3 runs (54 atoms): 63 to 77 s each on 16 vCPUs (AMD EPYC, Intel Xeon)."]}